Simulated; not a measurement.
{"formula": "BaSr3Co4O12", "space_group": "P1", "property": "lattice thermal conductivity", "of": {"temperature_K": 600}, "method": {"name": "the phonons' Boltzmann equation with three-phonon, four-phonon and isotope scattering but none by spins, and wave-like tunnelling between branches, on forces from r²SCAN+U", "program": "The DFT code, phono3py 4.13 and FourPhonon 1.3, with our own scripts for the force constants", "known_error": "Our test against measurement left out runs that failed such a check."}, "notes": ["Ba and Sr are ordered here on sites with like surroundings, over which a real sample may mix them at random. The conductivity is the ordered model's. Scattering by disorder is left out, so the disordered alloy's may be several times lower, above all where it mixes unlike masses.", "The forces are those of the ferrimagnetic state that was calculated, at 0 K. Heat that the spins carry is left out, and so is their scattering of phonons. That scattering would lower the lattice's part, above all where the spins are disordered. In our test at 300 K, MnF₂, MnO and MnTe, and NiO and Fe₂O₃ with a U, came out at 0.7 to 1.4 times their measured conductivities, but Cr₂O₃ at 3.4 times.", "An element's sites are numbered in the order in which the structure lists them.", "Wavevectors q are in the reciprocal axes of the conventional cell.", "The remaining notes are on the crystal's structure and ground state.", "In our tests on oxides, the gap in r²SCAN with a U missed measured ones by 0.5 eV on average, and was about as often too wide as too narrow.", "r²SCAN+U can choose the wrong magnetic order, or give one to a crystal that really has none.", "With a U, an order of the d orbitals can distort a crystal far more than it really does."], "caution": "Some of these results are doubtful; see the notes after them.", "structure": {"cell": {"a": 4.857, "b": 5.493, "c": 9.394, "alpha": 90.08, "beta": 90.68, "gamma": 90.03}, "sites": [["Ba", "1a", 0, 0, 0], ["Sr", "1a", 0.012, 0.5001, 0.5017], ["Sr", "1a", 0.5037, 0.4985, 0.1692], ["Sr", "1a", 0.5166, 0.9992, 0.6674], ["Co", "1a", 0.1762, 0.4996, 0.8305], ["Co", "1a", 0.3529, 0.9995, 0.3407], ["Co", "1a", 0.6762, 0.4997, 0.8301], ["Co", "1a", 0.8533, 0.9998, 0.3405], ["O", "1a", 0.095, 0.2271, 0.2662], ["O", "1a", 0.1063, 0.772, 0.2662], ["O", "1a", 0.119, 0, 0.4923], ["O", "1a", 0.4082, 0.4998, 0.6797], ["O", "1a", 0.4323, 0.7233, 0.9081], ["O", "1a", 0.4355, 0.2757, 0.9077], ["O", "1a", 0.5893, 0.0002, 0.1886], ["O", "1a", 0.6078, 0.2251, 0.4153], ["O", "1a", 0.6177, 0.7742, 0.415], ["O", "1a", 0.9141, 0.7223, 0.7521], ["O", "1a", 0.9174, 0.277, 0.7519], ["O", "1a", 0.9365, 0.4999, 0.9828]], "relaxed_in": "r²SCAN+U (U = 2.3 eV on Co)", "starting_structure": "a calculated one from the Materials Project"}, "values": {"conductivity_W_per_m_K": null}, "ground_state": {"method": "r²SCAN+U", "program": "dft", "energy_above_hull_meV_per_atom": 8, "magnetic_order": "ferrimagnetic"}, "notes_on_the_results": {"notes": ["Those differ slightly, which adds to the error of any difference between the runs, and can by itself fail a check.", "The conductivity isn't settled, since the fitted force constants miss the cubic forces by 28.7%, where the limit is 25%. That is a failure of the fit, which in a magnet or a metal can come of the electrons changing their state as the atoms move.", "The solution itself came to 3.22 W/(m K), as a mean over directions. That and the figures below may be far off, and count as no values. The force constants were fitted to the forces in 296 randomly displaced supercells, with Born charges found by perturbation theory with PBEsol+U, on the crystal as relaxed in that, with a U of 3.32 eV on Co.", "By direction, the solution came to 7.05 W/(m K) along a, 1.28 along b and 1.34 along c.", "The heat capacity is 3.08 MJ/(m³ K). In displacements as large as classical thermal motion's, the cubic forces are 22% of the harmonic ones. The strongest bonds set that figure, which says little of a loosely held atom. Over all the modes, most of which carry little heat, the phonons' widths are on average 5.2% of their frequencies. Four-phonon collisions make 12% of the scattering of those that carry the heat.", "Half of the heat is carried by phonons below 229 cm⁻¹, and nine tenths below 368, in a spectrum that reaches 679. Half is carried by free paths of over 4.8 nm, in modes that hold 2.7% of the heat capacity. Half is carried by phonons that are faster than 3.6 km/s, and half by those that live longer than 0.88 ps. These medians follow whichever modes still carry the heat, so more scattering can raise them. Those figures are of the mean over directions. In the worst one, half of the heat is carried by modes that hold 0.39% of the heat capacity, and the carriers' velocities have a median component that way of 1.9 km/s, and their lifetimes a median of 2.7 ps. In the best, those are 2.2%, 4.3 km/s and 0.76 ps.", "By frequency, in steps of 50 cm⁻¹ from zero, the shares of the heat are 16, 16, 7, 7, 16, 22, 5, 3, 2 and 2%, with 5% above 500. By branch, counted from the lowest at each wavevector, the first 6 carry 7, 9, 9, 2, 2 and 2%, and the other 54 together 70%.", "These are the 8 modes with the largest shares of the heat on this mesh of 315 wavevectors, each with its number of equivalent wavevectors, its frequency, speed and lifetime, and their joint share: branch 3 at q = (0, 0, 1/5), ×2, 38 cm⁻¹, 5.1 km/s, 9.2 ps, 1.6%; branch 3 at q = (1/9, 0, 0), ×2, 46 cm⁻¹, 4.6 km/s, 8.1 ps, 1.3%; branch 3 at q = (0, 1/7, 0), ×2, 45 cm⁻¹, 4.7 km/s, 5.9 ps, 1.2%; branch 2 at q = (0, 0, 1/5), ×2, 20 cm⁻¹, 2.9 km/s, 18 ps, 1.0%; branch 2 at q = (0, 1/7, 0), ×2, 26 cm⁻¹, 3.0 km/s, 10 ps, 0.8%; branch 1 at q = (1/9, 0, 0), ×2, 18 cm⁻¹, 2.6 km/s, 10 ps, 0.5%; branch 2 at q = (1/9, 0, 0), ×2, 20 cm⁻¹, 2.6 km/s, 10 ps, 0.5%; branch 1 at q = (0, 0, 1/5), ×2, 17 cm⁻¹, 2.7 km/s, 10 ps, 0.5%. The modes nearest Γ also stand for the longer waves that the mesh misses, so their shares, and those of the lowest frequencies, depend on the mesh.", "It would be 11% higher without four-phonon scattering, the same with one isotope of each element, and 1% higher by relaxation times. Tunnelling between modes gives 24% of it, or 0.76 W/(m K), which is left out of the shares of the heat above. Our own correction for the longest sound waves, which phono3py's mesh samples poorly, gives 5% of the conductivity. In grains of 100 nm, whose walls scatter every phonon, it is 3.05 W/(m K), or 95% as much. That includes 0.76 W/(m K) of tunnelling, which was calculated again with the walls' scattering added to the modes' widths. Of the heat in those grains, tunnelling aside, half is carried below 229 cm⁻¹ and nine tenths below 377, and the lowest three branches carry 21%. With tunnelling, the conductivity within such a grain is 6.78 W/(m K) along a, 1.17 along b and 1.20 along c. Tunnelling isn't calculated again for the mean values without four-phonon scattering and with one isotope of each element, but is held at 0.76 W/(m K).", "By the fitted force constants, the lowest optical mode at Γ is 68 cm⁻¹, moving the atoms mostly along a, with 55% of its kinetic energy on Sr (48% on Sr2), 21% on Co and 16% on O; and the lowest mode of the waves that double the cell, at q = (0, 0, 1/2), is 38 cm⁻¹, moving the atoms mostly along a, with 34% of its kinetic energy on Co (12% on Co1 and 12% on Co3), 32% on Sr (17% on Sr3 and 12% on Sr1) and 28% on O. Under 40 cm⁻¹ the fit can be off by tens of cm⁻¹, and can hide a weak instability. A mode can be low because its atoms are heavy, so these shares needn't show which atom is held most loosely.", "At 600 K its phonons are strongly damped. Heat then also shifts their frequencies, which is left out, and can change the value by a third or more.", "A separate calculation of its harmonic spectrum, by frozen waves, found no imaginary mode at its own wavevectors.", "The remaining notes are on the crystal's structure and ground state.", "The crystal's relaxation moved far from the starting structure.", "The crystal's structure is within 0.1 Å of space group Pm.", "The crystal's relaxation began in space group Pmm2 with 20 atoms in the primitive cell, and didn't keep that symmetry.", "Its opposed Co moments are equal, as in an antiferromagnet, and it counts as ferrimagnetic only because no symmetry relates their sites.", "The pattern of the opposed spins is in doubt, since the order that was lowest in rougher runs seems to lack a change of structure by which the ground state gained."]}, "run_times": {"this_property": ["Drawing of randomly displaced supercells: 6 s on 4 vCPUs (AMD EPYC).", "r²SCAN+U single point, 295 runs (spin-polarised): from 30 s (60 atoms, 12 k-points) to 12 min (100 atoms, 2×2×2 k-mesh) on 16 vCPUs, summing to 13 h.", "r²SCAN+U single point, with its SCF unconverged, 4 runs (80 atoms, spin-polarised): from 9.8 min to 18 min (both of those: 8 k-points) on 16 vCPUs, summing to 54 min.", "r²SCAN+U single point, 5 runs (spin-polarised): from 33 min (80 atoms, 2×2×2 k-mesh) to 64 min (100 atoms, 6 k-points) on 32 vCPUs (Intel Xeon), summing to 3.5 h.", "PBEsol+U single point, 4 runs (20 atoms, spin-polarised): from 21 s (24 k-points, light settings) to 54 s (50 k-points) on 4 vCPUs (AMD EPYC), summing to 2.5 min.", "PBEsol+U single point (20 atoms, 192 k-points, spin-polarised): 57 s on 16 vCPUs (AMD EPYC).", "PBEsol+U search for the lowest filling of the orbitals, 2 runs (20 atoms, 12 k-points, spin-polarised, light settings): 33 s to 1.8 min each on 4 vCPUs (AMD EPYC).", "PBEsol+U relaxation, 2 runs (20 atoms, spin-polarised): 54 s (150 k-points, 2 steps) and 1.9 min (72 k-points, 14 steps) on 16 vCPUs.", "PBEsol+U single point with band energies, 2 runs (20 atoms, 150 k-points, spin-polarised): 50 s (bands at 51 k-points) and 64 s (bands at 259 k-points) on 16 vCPUs (AMD EPYC).", "PBEsol+U DFPT permittivity and Born charges with their ground state (20 atoms, 96 k-points, 720-point k-mesh for the field's response in a reduced basis, spin-polarised): 15 min on 32 vCPUs (Intel Xeon).", "phono3py and FourPhonon, phonon Boltzmann transport with three-phonon scattering and randomly sampled four-phonon processes, after a fit of force constants to given forces (20 atoms, 315 three-phonon q-points): 64 min on 16 vCPUs (AMD EPYC).", "Together these used 370 vCPU-hours."]}}